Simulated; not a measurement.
{"material": "amorphous Y₀.₇Nb₀.₃O₁.₈ on 4H-SiC", "family": "amorphous insulators on GaN and silicon carbide", "design": {"channel": "4H-SiC", "host": "Y", "guest": "Nb", "share": 0.3, "nitrogen": 0}, "what": "one cell of amorphous Y₀.₇Nb₀.₃O₁.₈", "formula": "Nb11Y25O65", "method": "Quenched from the melt with the learned potential PET-MAD, which also gave the vibrations, and relaxed with its cell in r²SCAN (our DFT code). The gap with vibrations is from one snapshot, so its difference from the gap at rest is noisy. A gap is at Γ. It passes over one filled level for every 20 anions, and up to as many empty ones that are spread over fewer than ten atoms. The optical permittivity is from r²SCAN in VASP.", "check_against_measurements": {"summary": "Barriers for holes were compared with 18 photoemission values from three groups, mostly of simple oxides on GaN. A change of insulator within one group's values was 0.63 eV off, against 1.03 eV for predicting no change, but among the metal oxides alone it was hardly better than predicting no change. Barriers for electrons failed the same check (1.6 eV off, no better than no change), and oxynitrides, the interface's own dipole and the other properties are unchecked.", "properties": {"barrier for holes": {"bar": "missed, with an error in a change of 0.63 eV, where 0.5 was allowed and predicting no change gives 1.03", "least_change_taken_as_resolved": "0.65 eV"}}, "failed": {"barrier for electrons": "an error in a change of 1.63 eV, against a bar of 0.50 and 1.60 for predicting no change"}}, "known_limit": "Against 12 measured cases on GaN and SiC, ten of this method's conduction edges were within about 0.8 eV, as often high as low. MgO's was about 3 eV too low, and that of an oxide of Al and Ti 1.5 eV too high. So a change in the barrier for electrons between insulators was no better than predicting none.", "caveats": ["By our own rule, a cell is partly crystallised if its cations' strongest Bragg peak is over half a perfect crystal's. Glassy ones have 0.15 to 0.4 of it, and some lie between.", "The hybrid's gaps of these glasses can miss those of real films by about 2 eV either way. Silica's is 9.9 eV against a measured 8.9 (Afanas'ev and Stesmans, 2000), and MgO's barriers on GaN are 2.3 eV for holes and 0.1 for electrons, against a measured 1.2 and 2.8 (Supardan and colleagues, 2019)."], "quench_ps": 14.1, "partly_crystallised": false, "density_g_cm3": 4.951, "optical_permittivity_zz": 4.041, "gap_ev": {"r2scan": 3.808, "hse06": 4.889, "dielectric_dependent_pbe0": 5.633, "dielectric_dependent_pbe0_with_vibrations": 5.518}, "cations": {"Nb": {"anions_around": 5.909, "median_bond_angstrom": 1.984}, "Y": {"anions_around": 6.6, "median_bond_angstrom": 2.31}}, "largest_force_left_ev_angstrom": 0.03, "structure_from_learned_potential": {"lattice_angstrom": [[11.363, 0.0, 0.0], [0.0, 11.363, 0.0], [0.0, 0.0, 11.363]], "sites_fractional": [["O", 0.4397, 0.9829, 0.048], ["O", 0.062, 0.7259, 0.1912], ["O", 0.5649, 0.7895, 0.9413], ["O", 0.958, 0.1855, 0.1502], ["Y", 0.6305, 0.9264, 0.0837], ["Y", 0.4061, 0.6858, 0.9906], ["O", 0.4131, 0.1264, 0.2692], ["Y", 0.2516, 0.4698, 0.846], ["O", 0.2168, 0.3187, 0.2865], ["O", 0.2832, 0.1636, 0.4536], ["Nb", 0.2146, 0.1863, 0.8345], ["O", 0.0232, 0.1494, 0.4145], ["Y", 0.915, 0.9883, 0.8468], ["O", 0.0291, 0.4964, 0.1811], ["O", 0.8483, 0.9265, 0.4862], ["Nb", 0.1397, 0.6112, 0.0694], ["Nb", 0.9942, 0.85, 0.527], ["Y", 0.6567, 0.306, 0.5556], ["O", 0.4286, 0.5343, 0.8859], ["Y", 0.8969, 0.1212, 0.5519], ["O", 0.3364, 0.0574, 0.7634], ["Y", 0.3795, 0.1977, 0.6205], ["Y", 0.7009, 0.9214, 0.6276], ["Nb", 0.679, 0.1764, 0.82], ["O", 0.6105, 0.2763, 0.9441], ["O", 0.8827, 0.5691, 0.6892], ["O", 0.3021, 0.8493, 0.8893], ["O", 0.4002, 0.8497, 0.3669], ["O", 0.0961, 0.906, 0.4182], ["O", 0.1201, 0.0362, 0.8607], ["Y", 0.7539, 0.7696, 0.3462], ["O", 0.65, 0.1193, 0.1482], ["O", 0.9188, 0.389, 0.0041], ["Nb", 0.6205, 0.5986, 0.5501], ["O", 0.7303, 0.3361, 0.7458], ["O", 0.21, 0.4604, 0.0421], ["O", 0.1929, 0.6494, 0.9225], ["O", 0.7091, 0.4778, 0.4878], ["O", 0.3026, 0.914, 0.5697], ["O", 0.7975, 0.8469, 0.0029], ["Y", 0.9263, 0.3521, 0.798], ["Y", 0.1178, 0.2874, 0.5034], ["Nb", 0.3733, 0.2938, 0.3409], ["Nb", 0.0315, 0.5787, 0.6444], ["O", 0.0738, 0.4781, 0.7656], ["O", 0.5028, 0.4658, 0.6111], ["O", 0.5029, 0.2453, 0.456], ["Y", 0.791, 0.2411, 0.0812], ["O", 0.4713, 0.3279, 0.2017], ["Y", 0.0675, 0.5996, 0.345], ["Y", 0.5999, 0.0845, 0.3424], ["O", 0.5028, 0.6144, 0.1436], ["O", 0.9439, 0.7057, 0.4502], ["O", 0.4289, 0.4691, 0.3666], ["O", 0.0126, 0.9676, 0.6566], ["O", 0.2598, 0.565, 0.6654], ["O", 0.2741, 0.6818, 0.1437], ["O", 0.6327, 0.0362, 0.899], ["Y", 0.4667, 0.942, 0.8505], ["Nb", 0.8477, 0.5244, 0.0768], ["O", 0.7327, 0.5428, 0.9565], ["O", 0.5246, 0.8516, 0.6883], ["O", 0.7386, 0.1683, 0.452], ["Nb", 0.9316, 0.7982, 0.1015], ["O", 0.4533, 0.6744, 0.5266], ["O", 0.2504, 0.6095, 0.4167], ["O", 0.3419, 0.2993, 0.8006], ["O", 0.9568, 0.2812, 0.6255], ["Nb", 0.4468, 0.8504, 0.5347], ["Y", 0.2255, 0.9743, 0.0287], ["O", 0.6403, 0.903, 0.2714], ["O", 0.0812, 0.7466, 0.6447], ["O", 0.8172, 0.8476, 0.7591], ["O", 0.6048, 0.6386, 0.361], ["O", 0.9627, 0.6451, 0.004], ["Y", 0.2755, 0.001, 0.3617], ["O", 0.7835, 0.08, 0.7083], ["O", 0.2756, 0.163, 0.0035], ["Y", 0.5828, 0.4527, 0.8227], ["O", 0.5645, 0.1839, 0.6966], ["Y", 0.1963, 0.9077, 0.7347], ["O", 0.6447, 0.6078, 0.7201], ["O", 0.8412, 0.1752, 0.9011], ["O", 0.1728, 0.0116, 0.2058], ["O", 0.1791, 0.2, 0.671], ["O", 0.103, 0.2909, 0.8965], ["Y", 0.5902, 0.4834, 0.2449], ["Y", 0.0981, 0.3183, 0.1105], ["Y", 0.4039, 0.6698, 0.2995], ["Y", 0.9979, 0.0407, 0.265], ["O", 0.3001, 0.3663, 0.5225], ["Nb", 0.3438, 0.5249, 0.5353], ["O", 0.8167, 0.6572, 0.1853], ["O", 0.0558, 0.4862, 0.5062], ["O", 0.884, 0.8852, 0.2337], ["O", 0.7585, 0.4148, 0.1722], ["O", 0.0249, 0.9048, 0.0178], ["Y", 0.7281, 0.7181, 0.8607], ["O", 0.5471, 0.9789, 0.5017], ["Y", 0.464, 0.1778, 0.0784], ["O", 0.6903, 0.7511, 0.5347]]}, "structure_after_r2scan": {"lattice_angstrom": [[10.974, 0.182, -0.489], [0.182, 11.519, 0.116], [-0.489, 0.116, 11.394]], "sites_fractional": [["O", 0.4489, 0.0001, 0.0499], ["O", 0.0777, 0.7286, 0.1818], ["O", 0.5691, 0.7979, 0.958], ["O", 0.9755, 0.2062, 0.1553], ["Y", 0.6406, 0.9344, 0.093], ["Y", 0.4289, 0.6741, 0.9955], ["O", 0.4134, 0.1426, 0.271], ["Y", 0.2304, 0.4673, 0.8304], ["O", 0.2221, 0.3166, 0.2764], ["O", 0.2472, 0.1443, 0.4938], ["Nb", 0.2028, 0.1719, 0.8314], ["O", 0.0009, 0.1484, 0.4017], ["Y", 0.9207, 0.9901, 0.8811], ["O", 0.0376, 0.5032, 0.1522], ["O", 0.8594, 0.9141, 0.4916], ["Nb", 0.1415, 0.6221, 0.0507], ["Nb", 0.018, 0.847, 0.5134], ["Y", 0.6891, 0.2861, 0.5706], ["O", 0.4201, 0.5269, 0.8785], ["Y", 0.9358, 0.1128, 0.5703], ["O", 0.3315, 0.079, 0.7678], ["Y", 0.3875, 0.2006, 0.62], ["Y", 0.7116, 0.9591, 0.6259], ["Nb", 0.6828, 0.1747, 0.837], ["O", 0.607, 0.2768, 0.9505], ["O", 0.8219, 0.597, 0.5789], ["O", 0.3157, 0.8393, 0.9195], ["O", 0.3795, 0.8324, 0.4034], ["O", 0.1089, 0.9092, 0.4021], ["O", 0.1279, 0.0085, 0.8756], ["Y", 0.7541, 0.7798, 0.3633], ["O", 0.6618, 0.1253, 0.1661], ["O", 0.9037, 0.3979, 0.9858], ["Nb", 0.6346, 0.5829, 0.5478], ["O", 0.7269, 0.3345, 0.7634], ["O", 0.2212, 0.4778, 0.031], ["O", 0.1645, 0.6611, 0.8936], ["O", 0.6834, 0.4483, 0.4663], ["O", 0.3439, 0.8396, 0.6632], ["O", 0.8032, 0.862, 0.9938], ["Y", 0.9335, 0.3188, 0.7834], ["Y", 0.1174, 0.2889, 0.4351], ["Nb", 0.3964, 0.3104, 0.3319], ["Nb", 0.9873, 0.5723, 0.5929], ["O", 0.0218, 0.4866, 0.7309], ["O", 0.5151, 0.4567, 0.6157], ["O", 0.508, 0.2446, 0.4559], ["Y", 0.7915, 0.2555, 0.0939], ["O", 0.496, 0.3366, 0.2034], ["Y", 0.0563, 0.5975, 0.3191], ["Y", 0.5986, 0.0782, 0.3505], ["O", 0.5178, 0.6179, 0.1626], ["O", 0.9544, 0.7051, 0.4313], ["O", 0.4356, 0.4754, 0.3596], ["O", 0.0631, 0.9434, 0.6397], ["O", 0.2544, 0.5447, 0.6512], ["O", 0.2836, 0.6923, 0.1237], ["O", 0.631, 0.0394, 0.909], ["Y", 0.4595, 0.9389, 0.8468], ["Nb", 0.8515, 0.5326, 0.0616], ["O", 0.7168, 0.5708, 0.9532], ["O", 0.5773, 0.8668, 0.7205], ["O", 0.7341, 0.1157, 0.4928], ["Nb", 0.9241, 0.8016, 0.1146], ["O", 0.4588, 0.6544, 0.5293], ["O", 0.246, 0.6006, 0.4037], ["O", 0.2964, 0.2973, 0.7601], ["O", 0.89, 0.2952, 0.5914], ["Nb", 0.4702, 0.8314, 0.5597], ["Y", 0.2407, 0.9723, 0.0458], ["O", 0.6191, 0.9038, 0.2808], ["O", 0.0705, 0.7155, 0.6327], ["O", 0.8404, 0.8641, 0.76], ["O", 0.6213, 0.6422, 0.3771], ["O", 0.9512, 0.6627, 0.9963], ["Y", 0.2956, 0.0084, 0.3804], ["O", 0.8111, 0.0978, 0.7309], ["O", 0.2658, 0.1689, 0.0036], ["Y", 0.5895, 0.4651, 0.8199], ["O", 0.5782, 0.1638, 0.6948], ["Y", 0.1822, 0.8288, 0.7696], ["O", 0.6508, 0.6123, 0.7163], ["O", 0.844, 0.1691, 0.9323], ["O", 0.1948, 0.0264, 0.216], ["O", 0.0643, 0.1787, 0.7215], ["O", 0.1134, 0.3136, 0.8945], ["Y", 0.6178, 0.4857, 0.2673], ["Y", 0.1098, 0.3226, 0.0889], ["Y", 0.4045, 0.6722, 0.304], ["Y", 0.0078, 0.0385, 0.2489], ["O", 0.305, 0.3596, 0.4996], ["Nb", 0.3453, 0.5171, 0.5308], ["O", 0.8387, 0.664, 0.1928], ["O", 0.0373, 0.4746, 0.4718], ["O", 0.8625, 0.8947, 0.2327], ["O", 0.7752, 0.4312, 0.1708], ["O", 0.0228, 0.9274, 0.0637], ["Y", 0.7158, 0.7508, 0.8418], ["O", 0.4957, 0.992, 0.5133], ["Y", 0.4697, 0.1863, 0.0783], ["O", 0.6454, 0.786, 0.5339]]}, "run_times": ["r²SCAN and HSE06 on the channel's crystal in our DFT code (8 atoms): 8 s on 16 vCPUs (Intel Xeon).", "melt, quench and vibrations of the glass with PET-MAD, 6 runs (101 atoms): 1,978 to 2,831 s each on 4 vCPUs (AMD EPYC).", "r²SCAN relaxation of the glass in our DFT code, 6 runs (101 atoms): 98 to 548 s each on 16 vCPUs (AMD EPYC, Intel Xeon).", "levels of the glass in our DFT code, once with HSE06 and twice with dielectric-dependent PBE0, 6 runs (101 atoms): 215 to 420 s each on 16 vCPUs (AMD EPYC, Intel Xeon).", "melt and quench of the insulator on the channel with PET-MAD, 10 runs (275 atoms): 1,303 to 2,645 s each on 16 vCPUs (AMD EPYC).", "r²SCAN relaxation of the stack in our DFT code, 10 runs (371 atoms): 199 to 334 s each on 16 vCPUs (AMD EPYC, Intel Xeon)."]}